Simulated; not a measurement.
{"material": "Rh(001) on Pt₂Si(100) (ThH₂ structure)", "family": "metal films on ceramics with which they would react", "design": {"metal": "Rh(001)", "substrate": "Pt2Si(100)"}, "interface": "Rh(001) on Pt₂Si(100) (ThH₂ structure)", "metal_structure": "fcc", "model": "A clean film on a clean face, at 0 K. It is strained to a common cell with at least six of its atoms to a layer, and never to a smaller one or a multiple of that, even where the two lattices match, so it usually meets the face at many different sites. The work of adhesion is the work to part them, or twice the metal's surface energy if that is less. The contact angle follows from it by the Young–Dupré equation.", "method": "r²SCAN+rVV10 with PAW at 450 eV, in the DFT code. The learned potential PET-MAD searched for the face's reconstruction and the film's placing, and DFT relaxed the lowest that it found, with the ceramic's lower half held and the film's outer layers rigid. There is no dipole correction. Each material's crystal and surface energy, and an insulator's band edges, were calculated once beforehand, and aren't among this design's timed runs.", "check_against_measurements": {"summary": "This method failed its check. On 45 pairs that would react, changes in the work of adhesion were 1.3 J/m² from those of liquid drops, mostly read at second hand, where 0.45 was allowed and predicting none gives 0.94. Under half of the large changes had the right sign. The drops' works were divided by 0.78, for temperature. A real drop lies on the products of its reaction, while this film lies on the unreacted crystal. The angle was not scored, and the height and any barrier are unchecked.", "properties": {}}, "work_of_adhesion_J_per_m2": 3.98, "work_to_part_J_per_m2": 3.98, "work_to_part_before_sides_relax_J_per_m2": 4.28, "work_to_part_by_PET_MAD_J_per_m2": 3.21, "given_back_as_sides_relax_J_per_m2": {"film": 0.13, "ceramic": 0.18}, "contact_angle_degrees": 73, "metal_surface_energy_J_per_m2": 3.08, "ceramic_surface_energy_mean_of_both_faces_J_per_m2": 2.01, "first_layer_above_highest_ceramic_atom_angstrom": 2.05, "first_layer_to_nearest_ceramic_atom": {"Rh–Pt": {"least_angstrom": 2.5, "mean_angstrom": 2.67, "film_atoms": 10, "film_atoms_near_the_least": 9, "near_means_within_angstrom": 0.35}, "Rh–Si": {"least_angstrom": 2.33, "mean_angstrom": 2.87, "film_atoms": 10, "film_atoms_near_the_least": 4, "near_means_within_angstrom": 0.35}}, "in_the_top_angstrom_of_a_cell_of_the_bare_face": "1 Si and 2 Pt", "area_angstrom2": 70.0, "film_principal_strains": [-0.0095, -0.0147], "angle_as_laid_between_film_shortest_in_plane_bond_and_face_shortest_repeat_degrees": 26.7, "k_mesh": [4, 2, 1], "crystals": ["Pt₂Si is indexed in I4/mmm, with a = 3.935 Å, c = 5.933 Å, as DFT relaxed it. It started from the Crystallography Open Database's entry 1539010, which PET-MAD relaxed first."], "structure_relaxed_by_PET_MAD": {"cell_angstrom": [[0.0, 5.933, 0.0], [-11.804, 0.0, 0.0], [0.0, 0.0, 26.922]], "elements": ["Pt", "Pt", "Pt", "Pt", "Pt", "Pt", "Si", "Si", "Si", "Pt", "Pt", "Pt", "Pt", "Pt", "Pt", "Si", "Si", "Si", "Pt", "Pt", "Pt", "Pt", "Pt", "Pt", "Si", "Si", "Si", "Pt", "Pt", "Pt", "Pt", "Pt", "Pt", "Si", "Si", "Si", "Pt", "Pt", "Pt", "Pt", "Pt", "Pt", "Si", "Si", "Si", "Rh", "Rh", "Rh", "Rh", "Rh", "Rh", "Rh", "Rh", "Rh", "Rh", "Rh", "Rh", "Rh", "Rh", "Rh", "Rh", "Rh", "Rh", "Rh", "Rh", "Rh", "Rh", "Rh", "Rh", "Rh", "Rh", "Rh", "Rh", "Rh", "Rh", "Rh", "Rh", "Rh", "Rh", "Rh", "Rh", "Rh", "Rh", "Rh", "Rh"], "positions_angstrom": [[-5.905, 4.548, 5.615], [-1.97, 4.548, 5.615], [-9.839, 4.548, 5.615], [-5.905, 1.379, 5.616], [-1.97, 1.379, 5.616], [-9.839, 1.379, 5.616], [-7.872, 5.931, 5.5], [-3.938, 5.931, 5.5], [-0.003, 5.931, 5.5], [-7.871, 1.495, 7.544], [-3.936, 1.495, 7.544], [-0.002, 1.495, 7.544], [-7.871, 4.436, 7.544], [-3.936, 4.436, 7.544], [-0.002, 4.436, 7.544], [-5.904, 2.966, 7.466], [-1.969, 2.966, 7.466], [-9.838, 2.966, 7.466], [-5.902, 4.45, 9.503], [-1.967, 4.45, 9.503], [-9.836, 4.45, 9.503], [-5.902, 1.483, 9.503], [-1.967, 1.483, 9.503], [-9.836, 1.483, 9.503], [-7.869, 0.0, 9.503], [-3.935, 0.0, 9.503], [0.0, 0.0, 9.503], [-7.869, 1.45, 11.49], [-3.917, 1.493, 11.467], [-0.031, 1.453, 11.512], [-7.877, 4.43, 11.457], [-3.94, 4.501, 11.467], [0.032, 4.449, 11.513], [-5.891, 2.979, 11.46], [-1.967, 2.981, 11.525], [-9.844, 2.93, 11.559], [-5.92, 4.427, 13.413], [-1.995, 4.569, 13.403], [-9.699, 4.296, 13.549], [-5.842, 1.576, 13.421], [-2.045, 1.664, 13.549], [-9.877, 1.333, 13.444], [-7.775, 5.924, 13.519], [-3.992, 6.001, 13.619], [-0.003, 5.853, 13.623], [-14.583, 5.946, 15.671], [-13.42, 3.535, 15.762], [-12.155, 7.171, 15.6], [-16.92, 4.808, 15.821], [-15.845, 8.307, 15.49], [-20.524, 5.997, 15.645], [-19.276, 3.624, 15.556], [-18.182, 7.138, 15.87], [-22.921, 4.772, 15.739], [-21.654, 8.44, 15.783], [-14.012, 7.733, 17.578], [-12.826, 5.374, 17.617], [-11.65, 3.008, 17.628], [-16.349, 6.584, 17.617], [-15.174, 4.169, 17.599], [-19.936, 7.77, 17.612], [-18.751, 5.358, 17.619], [-17.55, 3.006, 17.595], [-22.294, 6.582, 17.609], [-21.077, 4.214, 17.615], [-14.601, 5.974, 19.528], [-13.42, 3.601, 19.528], [-12.24, 7.161, 19.528], [-16.962, 4.788, 19.528], [-15.781, 8.347, 19.528], [-20.503, 5.974, 19.528], [-19.322, 3.601, 19.528], [-18.142, 7.161, 19.528], [-22.863, 4.788, 19.528], [-21.683, 8.347, 19.528], [-14.011, 7.754, 21.422], [-12.83, 5.381, 21.422], [-11.65, 3.008, 21.422], [-16.371, 6.567, 21.422], [-15.191, 4.194, 21.422], [-19.912, 7.754, 21.422], [-18.732, 5.381, 21.422], [-17.552, 3.008, 21.422], [-22.273, 6.567, 21.422], [-21.093, 4.194, 21.422]]}, "structure_relaxed_by_DFT": {"cell_angstrom": [[0.0, 5.933, 0.0], [-11.804, 0.0, 0.0], [0.0, 0.0, 26.922]], "elements": ["Pt", "Pt", "Pt", "Pt", "Pt", "Pt", "Si", "Si", "Si", "Pt", "Pt", "Pt", "Pt", "Pt", "Pt", "Si", "Si", "Si", "Pt", "Pt", "Pt", "Pt", "Pt", "Pt", "Si", "Si", "Si", "Pt", "Pt", "Pt", "Pt", "Pt", "Pt", "Si", "Si", "Si", "Pt", "Pt", "Pt", "Pt", "Pt", "Pt", "Si", "Si", "Si", "Rh", "Rh", "Rh", "Rh", "Rh", "Rh", "Rh", "Rh", "Rh", "Rh", "Rh", "Rh", "Rh", "Rh", "Rh", "Rh", "Rh", "Rh", "Rh", "Rh", "Rh", "Rh", "Rh", "Rh", "Rh", "Rh", "Rh", "Rh", "Rh", "Rh", "Rh", "Rh", "Rh", "Rh", "Rh", "Rh", "Rh", "Rh", "Rh", "Rh"], "positions_angstrom": [[-5.905, 4.548, 5.615], [-1.97, 4.548, 5.615], [-9.839, 4.548, 5.615], [-5.905, 1.379, 5.616], [-1.97, 1.379, 5.616], [-9.839, 1.379, 5.616], [-7.872, 5.931, 5.5], [-3.938, 5.931, 5.5], [-0.003, 5.931, 5.5], [-7.871, 1.495, 7.544], [-3.936, 1.495, 7.544], [-0.002, 1.495, 7.544], [-7.871, 4.436, 7.544], [-3.936, 4.436, 7.544], [-0.002, 4.436, 7.544], [-5.904, 2.966, 7.466], [-1.969, 2.966, 7.466], [-9.838, 2.966, 7.466], [-5.902, 4.45, 9.503], [-1.967, 4.45, 9.503], [-9.836, 4.45, 9.503], [-5.902, 1.483, 9.503], [-1.967, 1.483, 9.503], [-9.836, 1.483, 9.503], [-7.869, 0.0, 9.503], [-3.935, 0.0, 9.503], [0.0, 0.0, 9.503], [-7.871, 1.443, 11.481], [-3.911, 1.497, 11.449], [-0.038, 1.456, 11.508], [-7.879, 4.414, 11.439], [-3.946, 4.495, 11.457], [0.045, 4.447, 11.512], [-5.892, 2.968, 11.435], [-1.961, 2.982, 11.507], [-9.847, 2.917, 11.555], [-5.933, 4.408, 13.379], [-2.0, 4.549, 13.375], [-9.669, 4.305, 13.525], [-5.832, 1.544, 13.378], [-2.052, 1.626, 13.521], [-9.886, 1.296, 13.417], [-7.768, 5.92, 13.5], [-4.0, 5.966, 13.577], [-0.031, 5.851, 13.597], [-14.627, 5.94, 15.637], [-13.41, 3.55, 15.709], [-12.191, 7.171, 15.58], [-16.952, 4.791, 15.762], [-15.82, 8.319, 15.452], [-20.501, 6.015, 15.632], [-19.324, 3.645, 15.509], [-18.175, 7.165, 15.801], [-22.917, 4.793, 15.666], [-21.681, 8.422, 15.711], [-14.018, 7.747, 17.531], [-12.839, 5.381, 17.549], [-11.65, 3.017, 17.559], [-16.361, 6.588, 17.548], [-15.182, 4.177, 17.542], [-19.939, 7.781, 17.55], [-18.748, 5.37, 17.558], [-17.557, 3.013, 17.541], [-22.293, 6.583, 17.546], [-21.085, 4.212, 17.556], [-14.605, 5.98, 19.464], [-13.425, 3.607, 19.464], [-12.244, 7.166, 19.464], [-16.966, 4.793, 19.464], [-15.786, 8.353, 19.464], [-20.507, 5.98, 19.464], [-19.327, 3.607, 19.464], [-18.146, 7.166, 19.464], [-22.868, 4.793, 19.464], [-21.687, 8.353, 19.464], [-14.015, 7.76, 21.358], [-12.835, 5.387, 21.358], [-11.654, 3.014, 21.358], [-16.376, 6.573, 21.358], [-15.195, 4.2, 21.358], [-19.917, 7.76, 21.358], [-18.736, 5.387, 21.358], [-17.556, 3.014, 21.358], [-22.278, 6.573, 21.358], [-21.097, 4.2, 21.358]]}, "notes_on_the_results": {"warnings": ["By PET-MAD's energies of known phases, these two would react, by 0.05 eV an atom. This is their contact before any new phase has grown."]}, "run_times": ["search of a film's placings with PET-MAD (85 atoms): 44 s on 16 vCPUs (Intel Xeon).", "r²SCAN+rVV10 relaxation of a slab, 5 runs (40 to 85 atoms): 38 to 127 s each on 16 vCPUs (AMD EPYC, Intel Xeon)."]}